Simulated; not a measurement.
{"formula": "EuGe", "space_group": "Cmcm", "property": "relaxed structure and formation energy", "method": {"name": "r²SCAN", "program": "dft", "known_error": "On alloys and other crystals with few anions or none in our tests, it missed measured formation enthalpies by 0.05 eV per atom and volumes by 1.5% on average. Its competing phases and elements may have used one too. Put on one zero, their energies agreed within 0.13 meV per atom in nine of ten, but about one magnetic run in fifty ended in another state."}, "notes": ["A learned potential took the relaxation's first steps, and DFT finished it. No distortion of lower symmetry was looked for, except any that an order of spins or orbitals brings, so the crystal may be unstable against one.", "The hull is built from a list of measured and predicted phases of these elements, in the same method. Most of those were relaxed by a learned potential and then loosely by DFT, which in a few left the potential's cell as it was.", "The states at the Fermi level are averaged over about 0.1 eV.", "The relaxed crystal is itself among the listed phases, one from the Materials Project.", "r²SCAN puts Eu's filled 4f levels too high, which narrows the gap of a compound of divalent Eu or closes it, and its volume can be 5% too small.", "r²SCAN can choose the wrong magnetic order in a metal."], "values": {"formation_energy_eV_per_atom": -0.809, "energy_above_hull_meV_per_atom": 0, "cohesive_energy_eV_per_atom": 3.84, "band_gap_eV": 0.0, "states_at_fermi_level_per_eV_per_atom": 0.76, "unenhanced_sommerfeld_coefficient_mJ_per_K2_per_mol_of_atoms": 1.79, "density_g_per_cm3": 7.13, "volume_Å3_per_atom": 26.15, "magnetic_order": "ferromagnetic", "kind_of_order_is_decided_in_this_method": true, "net_moment_μB_per_formula_unit": 7.16, "dimensions_of_bonding": 3, "is_polar": false, "nearest_neighbours_Å": {"Ge–Ge": 2.6, "Eu–Ge": 3.16}, "neighbours": {"Eu": "7 Ge (4 at 3.16, 1 at 3.21 and 2 at 3.31 Å) and 6 Eu (2 at 3.72 and 4 at 3.94 Å)", "Ge": "2 Ge at 2.60 Å (103° apart) and 7 Eu (4 at 3.16, 1 at 3.21 and 2 at 3.31 Å)"}, "lowest_mixture_of_other_formulas": [{"formula": "Eu5Ge4", "space_group": "Pnma", "share_of_atoms": 0.562, "formation_energy_eV_per_atom": -0.768, "structure_is_by_analogy": true}, {"formula": "Eu3Ge4", "space_group": "P4_2/mnm", "share_of_atoms": 0.438, "formation_energy_eV_per_atom": -0.713, "structure_is_by_analogy": true}], "energy_above_that_mixture_meV_per_atom": -65}, "structure": {"cell": {"a": 4.619, "b": 11.157, "c": 4.059}, "sites": [["Eu", "4c", 0, 0.1396, 0.25], ["Ge", "4c", 0, 0.4275, 0.25]], "relaxed_in": "r²SCAN", "before_relaxation": {"source": "a calculated one from the Materials Project", "space_group": "Cmcm", "cell": {"a": 4.645, "b": 11.186, "c": 4.065}, "sites": [["Eu", "4c", 0, 0.1396, 0.25], ["Ge", "4c", 0, 0.4279, 0.25]]}}, "measured": ["The measured magnetic order is antiferromagnetic, at low temperature (quoted by Das et al., arXiv:1207.3935, 2012).", "The measured Néel temperature is 20 K (quoted by Das et al., arXiv:1207.3935, 2012).", "A real order can be non-collinear, or repeat over a longer distance than any of the few arrangements that are calculated."], "notes_on_the_results": {"notes": ["The formation energy is relative to distorted bcc Eu (antiferromagnetic in r²SCAN) and diamond Ge.", "Another structure of this formula, one built by analogy with a form of LaGe, in space group Pnma, lies 9 meV per atom above the crystal."]}, "run_times": {"relaxation_and_ground_state": ["r²SCAN single point, 10 runs (spin-polarised): from 8 s (4 atoms, 90 k-points) to 21 s (8 atoms, 224 k-points, light settings) on 4 vCPUs (AMD EPYC), summing to 2.6 min.", "r²SCAN single point, 7 runs (spin-polarised): from 8 s (8 atoms, 240 k-points, light settings) to 33 s (8 atoms, 1,024 k-points) on 16 vCPUs (AMD EPYC), summing to 99 s.", "r²SCAN relaxation, 3 runs (spin-polarised): from 14 s (4 atoms, 420 k-points, 6 steps) to 30 s (4 atoms, 2,048 k-points, 5 steps) on 16 vCPUs (AMD EPYC), summing to 59 s.", "r²SCAN single point with band energies (4 atoms, 2,048 k-points, bands at 316 k-points, spin-polarised): 25 s on 16 vCPUs (AMD EPYC).", "Together these used 59 vCPU-minutes."]}}